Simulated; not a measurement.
{"formula": "HfPt5Zn2", "space_group": "I4/mmm", "property": "orbital make-up of the electronic states", "method": {"name": "r²SCAN, with Löwdin's projections of the states", "program": "our DFT code", "known_error": "In our tests on 61 crystals, our DFT code and VASP agreed within 0.05 eV on a centre and 1 point on a share nine times in ten, but another choice of orbitals often changes a share by 10 to 60% of itself, and typically moves a centre by 0.1 eV, or by 0.3 for an early metal's d and 0.7 for a metal's p."}, "notes": ["Our DFT code projects the states on free atoms' orbitals, made orthogonal by Löwdin's method, and our own script averages over energy, so counts and shares are approximate.", "A shell's centre is the mean energy of the middle 80% of its filled states, over all its element's atoms, and its marks are the means around their 10% and 90% points. Its count includes its share of the bonds, so a formally empty shell has one too.", "In our tests against measurement (in arXiv:1505.05245 and arXiv:2007.11150), r²SCAN put the d states of Zn and Cd 1.6 to 3.2 eV too high.", "Energies are from the Fermi level, and states are counted down to −12 eV, or −17 for Hf 5d and Zn 3d. A shell may have gaps between its marks, so its centre is a mean and needn't be a level. Weight in a distant band can pull a mark far out, and the centre too.", "Densities of states are of both spins, and are converged to about 5%, except beside narrow peaks and in dips. Those at the Fermi level are averaged over about 0.1 eV, so beside a steep edge they take in its tail.", "The rest of the states lies in shells that aren't named, such as most elements' outer s, or in no orbital, as between the atoms. Most metals' empty p shells aren't projected on, so their neighbours' counts and shares take in part of that weight.", "These states are calculated without spin–orbit coupling, which would split Hf 5d and Pt 5d."], "values": {"filled_shells": {"Hf 5d": {"electrons_per_atom": 2.9, "centre_eV": -3.74, "lower_mark_eV": -6.3, "upper_mark_eV": -0.9}, "Pt 5d": {"electrons_per_atom": 9.1, "centre_eV": -3.47, "lower_mark_eV": -5.9, "upper_mark_eV": -1.3}, "Zn 3d": {"electrons_per_atom": 10.0, "centre_eV": -7.33, "lower_mark_eV": -7.8, "upper_mark_eV": -6.1}}, "states_at_the_fermi_level_per_eV_per_atom": 0.34, "mean_states_per_eV_per_atom_in_ranges_from_the_fermi_level": {"−1.5 to 0 eV": 0.56, "−0.3 to 0 eV": 0.4, "0 to 0.3 eV": 0.29, "0 to 1.5 eV": 0.21}, "shares_at_the_fermi_level_percent": {"Pt 5d": 56, "Hf 5d": 11, "Zn 3d": 1, "the rest": 32}, "states_at_the_fermi_level_per_eV_per_atom_of_its_element": {"Hf 5d": 0.3, "Pt 5d": 0.3, "Zn 3d": 0.01}}, "structure": {"cell": {"a": 4.027, "c": 14.951}, "sites": [["Hf", "2a", 0, 0, 0], ["Pt", "2b", 0, 0, 0.5], ["Pt", "8g", 0, 0.5, 0.1337], ["Zn", "4e", 0, 0, 0.2534]], "relaxed_in": "r²SCAN", "starting_structure": "a calculated one, made by putting other elements into a structure from the Materials Project or the Crystallography Open Database and relaxing it with the learned potential PET-OMat"}, "ground_state": {"method": "r²SCAN", "program": "our DFT code", "energy_above_hull_meV_per_atom": 32, "magnetic_order": "none"}, "notes_on_the_results": {"notes": ["Within 1.5 eV of the Fermi level the density of states, per eV and atom and averaged over about 0.1 eV, is highest (0.80) at the lower end of that range. Within 1.5 eV of the Fermi level it is lowest (0.13) at +1.20 eV."]}, "run_times": {"this_property": ["Our DFT code, r²SCAN single point with density of states (8 atoms, 9×9×9 k-mesh, 17×17×17 k-mesh for the density of states): 23 s on 16 vCPUs (AMD EPYC)."]}}